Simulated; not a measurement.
{"film": "amorphous In–Ga–Zn oxide (In:Ga:Zn = 1:1:2)", "defect": "one added Cl", "method": "Plane-wave PAW DFT in our DFT code, at the one k-point (¼, ¼, ¼) and at the film's own fixed lattice. r²SCAN found the structures, with the middle of a smooth cutoff at 330 eV in the searches and then at 540 eV. HSE06, DD-PBE0 and HISS are single points at those structures, at 510 eV. DD-PBE0 has 1/ε∞ = 0.28 of exact exchange, by the film's calculated ε∞, and HISS is a double range-separated hybrid. An even number of electrons was relaxed without spin, and then tested for a lower magnetic state in r²SCAN, but not in the hybrids. \"HSE06, relaxed\" is no single point, but has each structure converged again in HSE06. At each charge DFT relaxed starting structures about the site. Where a first round of those gave a form of the wanted sort, with an even number of electrons, a learned potential proposed more. The lowest form of that sort was taken, which needn't be the lowest in the cell. Where hops were searched, it then settled, step by step, into any lower minimum that it reaches with its charge kept, either over less than 0.2 eV or, if that minimum is no hop away, by a way no higher than its lowest hop. The film wasn't annealed about it. Only the ion Cl⁻ was searched, between the film's atoms or in the place of an O that it pushes out. The first starts lay within about 3.5 Å of the chosen O, and were followed wherever they relaxed to. A formation energy has the Fermi level at the same method's conduction edge, counts Cl from ½Cl₂ at rest, and has Kumagai and Oba's correction for a charge's images. A site that has no such form, as one that traps nothing, has no value. Two sites that lead to one form count once. Each quantity is over the sites that have it in all the methods shown, if there are at least four, and a method that lacks over a fifth of its sites isn't shown. Any groups are by the metals about the defect's anion, or for a level or a filling about the O that was taken out.", "film's_making": "The film is modelled by 8 cubic, periodic and stoichiometric cells of 162 atoms, with no surface and no hydrogen of their own. A learned potential cooled each from a melt, at 30 K/ps from 1,900 to 700 K, at no pressure. Most compositions were cooled more slowly, but those like this one then tend to crystallise. r²SCAN relaxed the cells to zero pressure, though a cube keeps a shear stress of about 1 GPa, and aged them: it put a vacancy (neutral, and +2) or a proton at each O, or a hydride beside each metal atom, relaxed, undid that and relaxed again, and kept any form that was over 0.04 eV lower with no O–O or metal–metal bond. A wider search can still find lower ones. A sputtered or ALD film isn't made so, and its structure may differ.", "known_errors": {"levels": "At 30 sites of ten such defects in three compositions, r²SCAN's search was repeated with up to twice the starts and other random shakes. Of their 55 forms, 51 kept their energy within 0.05 eV. The other four differed by 0.3 to 0.5 eV (20 to 35% of r²SCAN's mean gap), two each way, so a search can miss a lower form. In cells four times as large, relaxed again in r²SCAN at the lower cutoff and with no new search, 55 formation energies moved by 0.13 eV, and 39 levels by 0.12 (root mean squares; both about 9% of that gap). Those of charged added O, of two holes and of two trapped electrons moved by up to 0.5. At the same structures, 16 r²SCAN levels differed in VASP by 0.04 eV, and 47 formation energies by 0.08 (root mean squares; 3 and 6% of that gap)."}, "lab_check": {"levels": "No energy or level of this defect in an amorphous film was compared with a measurement, so those and their trends with composition are unchecked. In crystals, the enthalpies of making ZnCl₂, GaCl₃ and InCl₃ from their metals' oxides and Cl₂, with O₂ given off, were compared with measured ones, at 298 K and with r²SCAN's harmonic modes. HSE06's were 0.06 eV off for each Cl (a root mean square; 25% of these small enthalpies), within our bar of 0.2 eV, r²SCAN's 28%, DD-PBE0's 24% and HISS's 9%. HSE06's changes between metals were off by 12% of the measured changes, within our bar of 50%. None has dispersion, which would lower these open crystals, so errors may cancel there. HSE06's gap of amorphous InGaZnO₄ is 21% under measured ones, and DD-PBE0's and HISS's are 8 to 9% over."}, "density_g/cm³": 5.67, "sites": "8 in 8 cells, each an O that was chosen at random, apart from its cell's others", "of_which_had_their_hops_searched,_and_so_could_settle_lower": 7, "mean_gap_eV": {"r²SCAN": 1.36, "HSE06": 2.49, "DD-PBE0": 3.48, "HISS": 3.4, "HSE06, relaxed": 2.54}, "the formation energy at charge −1, in eV": {"sites": 8, "mean": {"r²SCAN": -1.15, "HSE06": -1.05, "DD-PBE0": -1.53, "HISS": -1.63, "HSE06, relaxed": -1.08}, "standard_deviation": {"r²SCAN": 0.41, "HSE06": 0.38, "DD-PBE0": 0.36, "HISS": 0.32, "HSE06, relaxed": 0.38}, "least": {"r²SCAN": -1.76, "HSE06": -1.66, "DD-PBE0": -2.12, "HISS": -2.11, "HSE06, relaxed": -1.68}, "most": {"r²SCAN": -0.65, "HSE06": -0.61, "DD-PBE0": -1.14, "HISS": -1.33, "HSE06, relaxed": -0.64}}}